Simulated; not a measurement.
{"material": "amorphous Si₂Tb₂O₇ on GaN", "family": "amorphous insulators on GaN and silicon carbide", "design": {"channel": "GaN", "host": "Si", "guest": "Tb", "share": 0.5, "nitrogen": 0}, "what": "one cell of amorphous Si₂Tb₂O₇", "formula": "Tb20O70Si20", "method": "Quenched from the melt with the learned potential PET-MAD, which also gave the vibrations, and relaxed with its cell in r²SCAN (our DFT code). The gap with vibrations is from one snapshot, so its difference from the gap at rest is noisy. A gap is at Γ. It passes over one filled level for every 20 anions, and up to as many empty ones that are spread over fewer than ten atoms. The optical permittivity is from r²SCAN in VASP.", "check_against_measurements": {"summary": "Barriers for holes were compared with 18 photoemission values from three groups, mostly of simple oxides on GaN. A change of insulator within one group's values was 0.63 eV off, against 1.03 eV for predicting no change, but among the metal oxides alone it was hardly better than predicting no change. Barriers for electrons failed the same check (1.6 eV off, no better than no change), and oxynitrides, the interface's own dipole and the other properties are unchecked.", "properties": {"barrier for holes": {"bar": "missed, with an error in a change of 0.63 eV, where 0.5 was allowed and predicting no change gives 1.03", "least_change_taken_as_resolved": "0.65 eV"}}, "failed": {"barrier for electrons": "an error in a change of 1.63 eV, against a bar of 0.50 and 1.60 for predicting no change"}}, "known_limit": "Against 12 measured cases on GaN and SiC, ten of this method's conduction edges were within about 0.8 eV, as often high as low. MgO's was about 3 eV too low, and that of an oxide of Al and Ti 1.5 eV too high. So a change in the barrier for electrons between insulators was no better than predicting none. Where our DFT code holds a lanthanide's 4f shell in the core, it uses pslibrary's PAW files with an added f projector. That projector was set by agreement with VASP, so a repeat in VASP isn't wholly independent.", "caveats": ["The learned potential treated Tb as Y. DFT has Tb with its 4f shell in the core, so the edges leave out any 4f levels.", "By our own rule, a cell is partly crystallised if its cations' strongest Bragg peak is over half a perfect crystal's. Glassy ones have 0.15 to 0.4 of it, and some lie between.", "The hybrid's gaps of these glasses can miss those of real films by about 2 eV either way. Silica's is 9.9 eV against a measured 8.9 (Afanas'ev and Stesmans, 2000), and MgO's barriers on GaN are 2.3 eV for holes and 0.1 for electrons, against a measured 1.2 and 2.8 (Supardan and colleagues, 2019)."], "quench_ps": 13.8, "partly_crystallised": false, "density_g_cm3": 5.198, "optical_permittivity_zz": 3.003, "gap_ev": {"r2scan": 4.372, "hse06": 5.438, "dielectric_dependent_pbe0": 6.966, "dielectric_dependent_pbe0_with_vibrations": 7.543}, "cations": {"Si": {"anions_around": 4.0, "median_bond_angstrom": 1.631}, "Tb": {"anions_around": 6.7, "median_bond_angstrom": 2.342}}, "largest_force_left_ev_angstrom": 0.063, "structure_from_learned_potential": {"lattice_angstrom": [[11.635, 0.0, 0.0], [0.0, 11.635, 0.0], [0.0, 0.0, 11.635]], "sites_fractional": [["Tb", 0.6546, 0.1158, 0.9575], ["O", 0.7832, 0.9124, 0.3188], ["O", 0.9157, 0.7009, 0.5355], ["Tb", 0.5401, 0.8103, 0.9869], ["Si", 0.8907, 0.0145, 0.6133], ["Tb", 0.9156, 0.5322, 0.4616], ["O", 0.3438, 0.2705, 0.497], ["Si", 0.1688, 0.6079, 0.315], ["Si", 0.1052, 0.3608, 0.2549], ["O", 0.6624, 0.992, 0.146], ["Si", 0.811, 0.7695, 0.5918], ["O", 0.1222, 0.7208, 0.2401], ["O", 0.7367, 0.1306, 0.3022], ["Si", 0.617, 0.7118, 0.7267], ["Si", 0.1729, 0.5116, 0.9368], ["Si", 0.6156, 0.0814, 0.25], ["O", 0.8467, 0.6887, 0.9741], ["O", 0.8932, 0.5546, 0.2496], ["Si", 0.2792, 0.8459, 0.5978], ["O", 0.544, 0.016, 0.3436], ["O", 0.1226, 0.9346, 0.8253], ["O", 0.6858, 0.0672, 0.7766], ["O", 0.5535, 0.568, 0.2285], ["Tb", 0.9302, 0.3094, 0.7174], ["O", 0.8533, 0.4064, 0.8707], ["O", 0.9746, 0.4991, 0.6602], ["Si", 0.8292, 0.8275, 0.976], ["O", 0.9152, 0.1117, 0.7066], ["O", 0.231, 0.5963, 0.0371], ["O", 0.4306, 0.3485, 0.6833], ["O", 0.4391, 0.733, 0.1416], ["O", 0.7366, 0.3372, 0.675], ["O", 0.3876, 0.8392, 0.5114], ["O", 0.7064, 0.8844, 0.9542], ["Tb", 0.382, 0.3199, 0.8739], ["Tb", 0.3908, 0.5243, 0.1224], ["O", 0.5429, 0.2298, 0.8638], ["O", 0.3613, 0.7853, 0.9201], ["O", 0.085, 0.2488, 0.6195], ["O", 0.5223, 0.0397, 0.6369], ["Si", 0.868, 0.4196, 0.2182], ["O", 0.7456, 0.3728, 0.2465], ["O", 0.286, 0.4991, 0.581], ["O", 0.3593, 0.2249, 0.0515], ["Tb", 0.5595, 0.9037, 0.4889], ["Tb", 0.3893, 0.6271, 0.8114], ["O", 0.1013, 0.5831, 0.4341], ["O", 0.5227, 0.7436, 0.3688], ["Tb", 0.2478, 0.7929, 0.079], ["O", 0.2102, 0.3791, 0.9585], ["Si", 0.8885, 0.3155, 0.9724], ["O", 0.03, 0.7228, 0.776], ["O", 0.2525, 0.1543, 0.8365], ["Si", 0.4183, 0.2361, 0.1743], ["O", 0.8788, 0.3209, 0.5143], ["O", 0.1938, 0.1011, 0.4247], ["Tb", 0.0994, 0.9379, 0.4011], ["O", 0.5205, 0.6451, 0.6539], ["O", 0.2494, 0.9754, 0.043], ["O", 0.5469, 0.1724, 0.1692], ["O", 0.0359, 0.5377, 0.9478], ["O", 0.1379, 0.4941, 0.2269], ["O", 0.2754, 0.9647, 0.6673], ["Si", 0.7424, 0.3539, 0.5361], ["O", 0.7557, 0.6876, 0.7032], ["O", 0.3067, 0.6097, 0.322], ["O", 0.1207, 0.2639, 0.164], ["O", 0.1725, 0.3144, 0.3713], ["O", 0.4693, 0.4589, 0.4772], ["Si", 0.5399, 0.7048, 0.2399], ["Tb", 0.1295, 0.6162, 0.6391], ["Tb", 0.5834, 0.2228, 0.6786], ["Tb", 0.1651, 0.1938, 0.0032], ["O", 0.7056, 0.7934, 0.5101], ["O", 0.5074, 0.9724, 0.872], ["Si", 0.7404, 0.8803, 0.1904], ["Tb", 0.9937, 0.6383, 0.1001], ["O", 0.0811, 0.7791, 0.9938], ["Si", 0.0436, 0.8296, 0.8668], ["O", 0.9714, 0.3594, 0.3058], ["Si", 0.8217, 0.0405, 0.3659], ["O", 0.6005, 0.8505, 0.7047], ["O", 0.6512, 0.7732, 0.1788], ["O", 0.6376, 0.2776, 0.4863], ["Si", 0.2726, 0.2126, 0.3934], ["Tb", 0.5935, 0.412, 0.3401], ["O", 0.0186, 0.0109, 0.5498], ["Si", 0.5808, 0.9814, 0.7499], ["O", 0.7318, 0.4805, 0.4768], ["O", 0.2917, 0.7253, 0.6701], ["O", 0.445, 0.3665, 0.2132], ["O", 0.165, 0.8177, 0.52], ["O", 0.2151, 0.5484, 0.8085], ["O", 0.8021, 0.0496, 0.5054], ["O", 0.0005, 0.2497, 0.9165], ["Tb", 0.0187, 0.2136, 0.4546], ["O", 0.9185, 0.8891, 0.892], ["O", 0.9557, 0.0597, 0.3384], ["O", 0.8553, 0.8877, 0.6543], ["Tb", 0.3112, 0.9716, 0.868], ["Tb", 0.1292, 0.0893, 0.7017], ["Si", 0.3772, 0.3944, 0.5617], ["O", 0.8548, 0.8544, 0.1161], ["O", 0.4291, 0.4919, 0.9435], ["O", 0.7897, 0.2238, 0.0003], ["Tb", 0.4059, 0.6406, 0.4909], ["O", 0.5817, 0.685, 0.8588], ["O", 0.9152, 0.395, 0.0891], ["O", 0.3458, 0.1801, 0.2807], ["Tb", 0.8957, 0.5822, 0.8174]]}, "structure_after_r2scan": {"lattice_angstrom": [[12.009, 0.05, -0.145], [0.05, 11.159, -0.141], [-0.145, -0.141, 11.59]], "sites_fractional": [["Tb", 0.6654, 0.1214, 0.9673], ["O", 0.771, 0.9008, 0.3246], ["O", 0.8982, 0.7124, 0.5183], ["Tb", 0.5446, 0.8038, 0.9843], ["Si", 0.8948, 0.0117, 0.6115], ["Tb", 0.916, 0.5323, 0.4554], ["O", 0.3251, 0.2656, 0.5056], ["Si", 0.1641, 0.6093, 0.3209], ["Si", 0.098, 0.3559, 0.2496], ["O", 0.6443, 0.9829, 0.1544], ["Si", 0.796, 0.7715, 0.5848], ["O", 0.1177, 0.7338, 0.2578], ["O", 0.7419, 0.1278, 0.2976], ["Si", 0.6157, 0.7063, 0.719], ["Si", 0.1761, 0.5076, 0.9353], ["Si", 0.6157, 0.0836, 0.2607], ["O", 0.8579, 0.6933, 0.9747], ["O", 0.8965, 0.5633, 0.2484], ["Si", 0.2782, 0.8423, 0.6011], ["O", 0.5465, 0.0373, 0.3619], ["O", 0.1196, 0.9481, 0.8304], ["O", 0.6848, 0.0723, 0.7835], ["O", 0.5372, 0.5701, 0.2693], ["Tb", 0.9331, 0.3147, 0.7093], ["O", 0.8602, 0.408, 0.8668], ["O", 0.9783, 0.5094, 0.6522], ["Si", 0.832, 0.8367, 0.9796], ["O", 0.9196, 0.1148, 0.7051], ["O", 0.2203, 0.6014, 0.0417], ["O", 0.4314, 0.3533, 0.6893], ["O", 0.4451, 0.7264, 0.1366], ["O", 0.7432, 0.3531, 0.6715], ["O", 0.3875, 0.8201, 0.526], ["O", 0.7091, 0.8871, 0.9528], ["Tb", 0.3835, 0.3096, 0.8804], ["Tb", 0.3782, 0.5262, 0.1242], ["O", 0.5548, 0.2431, 0.8768], ["O", 0.3682, 0.7774, 0.9274], ["O", 0.0824, 0.2555, 0.6084], ["O", 0.5149, 0.0529, 0.6523], ["Si", 0.8687, 0.4251, 0.21], ["O", 0.7474, 0.38, 0.2279], ["O", 0.3052, 0.5159, 0.5827], ["O", 0.365, 0.21, 0.0564], ["Tb", 0.5457, 0.9148, 0.5007], ["Tb", 0.3942, 0.6136, 0.7972], ["O", 0.1004, 0.5774, 0.437], ["O", 0.5112, 0.7813, 0.3543], ["Tb", 0.255, 0.8019, 0.0795], ["O", 0.2214, 0.3766, 0.9724], ["Si", 0.9036, 0.3157, 0.966], ["O", 0.0307, 0.7313, 0.7794], ["O", 0.2617, 0.1547, 0.8318], ["Si", 0.4135, 0.2318, 0.1833], ["O", 0.8772, 0.3197, 0.5095], ["O", 0.1851, 0.0877, 0.4139], ["Tb", 0.0916, 0.911, 0.3974], ["O", 0.5222, 0.6379, 0.6421], ["O", 0.2546, 0.9821, 0.0257], ["O", 0.549, 0.188, 0.1908], ["O", 0.0429, 0.5331, 0.9352], ["O", 0.1279, 0.4957, 0.2248], ["O", 0.2684, 0.9781, 0.6492], ["Si", 0.7454, 0.3548, 0.5314], ["O", 0.7508, 0.6838, 0.6949], ["O", 0.2981, 0.6092, 0.3189], ["O", 0.1147, 0.2535, 0.1582], ["O", 0.1658, 0.3105, 0.3667], ["O", 0.4704, 0.4338, 0.4723], ["Si", 0.5398, 0.71, 0.2402], ["Tb", 0.1379, 0.6186, 0.6416], ["Tb", 0.5927, 0.2385, 0.6906], ["Tb", 0.1728, 0.1735, 0.0005], ["O", 0.6862, 0.7941, 0.5107], ["O", 0.5079, 0.975, 0.8781], ["Si", 0.7329, 0.8725, 0.1927], ["Tb", 0.0056, 0.6325, 0.0966], ["O", 0.0851, 0.7908, 0.0009], ["Si", 0.0432, 0.8413, 0.8744], ["O", 0.9679, 0.3555, 0.2986], ["Si", 0.822, 0.0316, 0.3643], ["O", 0.5959, 0.852, 0.7072], ["O", 0.6542, 0.7544, 0.1739], ["O", 0.6459, 0.2684, 0.4866], ["Si", 0.2626, 0.2044, 0.3938], ["Tb", 0.5977, 0.3889, 0.3319], ["O", 0.0173, 0.9959, 0.5511], ["Si", 0.5786, 0.9873, 0.7591], ["O", 0.731, 0.4805, 0.4645], ["O", 0.282, 0.7553, 0.7115], ["O", 0.4301, 0.3698, 0.2207], ["O", 0.1705, 0.796, 0.5242], ["O", 0.2217, 0.537, 0.8077], ["O", 0.8116, 0.0549, 0.5027], ["O", 0.0128, 0.2506, 0.909], ["Tb", 0.0143, 0.2056, 0.4446], ["O", 0.9213, 0.903, 0.9032], ["O", 0.9514, 0.0391, 0.3335], ["O", 0.8423, 0.8902, 0.6559], ["Tb", 0.3141, 0.9536, 0.8472], ["Tb", 0.1293, 0.0969, 0.7006], ["Si", 0.3784, 0.3917, 0.5633], ["O", 0.8464, 0.8657, 0.1216], ["O", 0.4255, 0.4954, 0.9482], ["O", 0.8106, 0.2201, 0.998], ["Tb", 0.4322, 0.6288, 0.46], ["O", 0.5841, 0.675, 0.8501], ["O", 0.9246, 0.4056, 0.0837], ["O", 0.3419, 0.1729, 0.2857], ["Tb", 0.8982, 0.5904, 0.8101]]}, "run_times": ["r²SCAN and HSE06 on the channel's crystal in our DFT code (4 atoms): 11 s on 16 vCPUs (Intel Xeon).", "melt, quench and vibrations of the glass with PET-MAD, 6 runs (110 atoms): 1,655 to 3,302 s each on 4 vCPUs (AMD EPYC).", "r²SCAN relaxation of the glass in our DFT code, 6 runs (110 atoms): 213 to 869 s each on 16 vCPUs (AMD EPYC, Intel Xeon).", "levels of the glass in our DFT code, once with HSE06 and twice with dielectric-dependent PBE0, 6 runs (110 atoms): 219 to 631 s each on 16 vCPUs (AMD EPYC, Intel Xeon).", "melt and quench of the insulator on the channel with PET-MAD, 10 runs (287 atoms): 1,121 to 1,557 s each on 16 vCPUs (AMD EPYC, Intel Xeon).", "r²SCAN relaxation of the stack in our DFT code, 10 runs (377 atoms): 394 to 1,197 s each on 16 vCPUs (Intel Xeon)."]}